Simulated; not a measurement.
{"property": "the formation energy and dipole of a step, from a vicinal face", "crystal": "RuAl, in the B2 structure", "terrace": "Al-ended (100)", "step": "the step along [010]", "vicinal_face": "(201)", "PBEsol_sizes_ang": {"terraces' width": 5.96, "step's period": 2.98, "step's height": 2.98}, "series": ["The step along [010] on Al-ended RuAl(100), by the terraces' width", "The step along [010] between Al-ended (100) terraces, on the (201) faces of B2 crystals, by the crystal"], "method": "Plane-wave PAW DFT in VASP 6.6.1, in r²SCAN+rVV10, PBEsol, RPBE and LDA, with the datasets Al and Ru (made for PBE), a cutoff of 400 eV and 0.3 eV of first-order Methfessel–Paxton smearing, from which the energies are extrapolated to none. In rVV10, b is 11.95. PBEsol relaxed the atoms, keeping their symmetry, until no force passed 0.010 eV/Å, with rough real-space projectors and 40 k-points in the whole zone. Each method's energy is a single point on that structure, stretched to the method's own bulk lattice, on 190 k-points in PBEsol and as dense a mesh in the others. Each slab's energy includes a small correction for the truncation of its Ewald sum. The runs have no spin. There is no spin–orbit, zero-point or thermal term. No reconstruction was tried, though some real faces and edges have one.", "definitions": "A vicinal face is a regular staircase of terraces and steps, each one layer high. The step's energy is the face's energy less that of its terraces, for each period or length of step, so it includes the steps' interaction at this spacing. The terraces' part is read from a straight line through the energies of relaxed flat slabs of 3 to 9 layers, whose single points have 1444 k-points, at as many Ru atoms for the area projected on the terrace. That fit, and the mean that gives the terrace's work function, weight the thicker slabs more. The edge can end at different rows of atoms, and 2 such endings are given, from the lowest in PBEsol up. Each is the one that lacks fewest neighbours for its composition, of those in which each of the layer's planes ends in a whole row. Compositions that are off by 1.5 atoms or more in each period weren't tried, nor edges with a singly bonded atom. No edge with partly filled rows or swapped atoms was tried. An edge with more or less Al has an energy that depends on the chemical potentials. It's given midway between the limits that the pure elements set at 0 K, and at each limit, though other compounds may narrow that range. This terrace's planes have each element in turn, and a layer is one of each. Its surface energy is given at the midway potentials too, where its other ending may be the lower. The dipole is the fall in the work function from the flat terrace's, times the face's area for each period of step and the vacuum's permittivity, and is positive with its positive end outward. Each slab was cut from the bulk crystal with a centre of inversion, so that its two faces are alike, and no atom is held. Lengths are in Å, and atoms are listed from the outermost in. Neighbours are those within 3.09 Å as cut. An atom's move and the mean change in its distances to them are from the slab as cut. Its d centre is the mean energy of its filled d states, relative to the Fermi level.", "known_errors": "This method missed our check against 13 measured step energies, some of which are free energies at high temperature. r²SCAN+rVV10's median error was 17% (PBEsol 11%, LDA 14%, RPBE 41%), within our mark of 20%, but only 61% of clearly different pairs came in the right order, where we asked for 80%. Its eight values on Cu, Ag, Pt and Pb were all within 20%, and two on TiN(100) within 31%. On Nb(110) it was five times the measured value, whose surface probably held oxygen. Its dipoles were 28% under the measured one on Cu(111), and 76% under on Pt(111). In PBEsol tests, steps' energies on Cu(111), Cu(100), Ru(0001), Mo(110) and Ir(111) stayed within ±1.5% in slabs 16 to 24 Å thick. Al's were up to 17% higher at 18 Å than at 24 Å with a denser k-mesh and wider smearing, and their dipoles were up to 3.5 times as large, or of the other sign. From 24 to 36 Å, four of Al's then stayed within ±3%, though their dipoles still moved by 10 to 28%. One on Ir(110) varied by ±9% from 18 to 30 Å, one on Pb(100) by ±10% from 18 to 24 Å, and one on Pb(111) by ±13% from 18 to 36 Å. On wide terraces of Cu and Ag, a k-mesh 1.7 times as dense each way moved them by 1 to 3%. Relaxing in each method moved those on Cu, Ru, Mo and TiN(100) by at most 0.5%. None of 13 steps found a lower structure when shaken in a cell twice as long.", "endings": [{"ending": "the first, in which the atom with fewest neighbours is Al, with 6, and each period has 0.5 more Al atoms than the crystal and its terraces would have", "step_energy_meV_per_period": {"r²SCAN+rVV10": 1057, "PBEsol": 973, "RPBE": 892, "LDA": 961}, "step_energy_meV_per_ang": {"r²SCAN+rVV10": 354.5, "PBEsol": 326.7, "RPBE": 295.4, "LDA": 324.7}, "agreement": "The methods agree on its sign, and their range is 17% of their mean.", "step_energy_at_the_Ru-rich_limit_meV_per_period": {"r²SCAN+rVV10": 1407, "PBEsol": 1280, "RPBE": 1207, "LDA": 1276}, "step_energy_at_the_Al-rich_limit_meV_per_period": {"r²SCAN+rVV10": 706, "PBEsol": 666, "RPBE": 577, "LDA": 647}, "changes_in_PBEsol's_energy_per_period_in_numerical_checks": {"a slab about 13 Å thick in place of 18": "+15 meV (2%)", "a k-mesh about 1.25 times as coarse each way": "-4 meV (0%)", "the two flat slabs of the nearest thicknesses in place of the line through all": "+5 meV (1%)"}, "trial_with_spin": "In r²SCAN+rVV10, on the relaxation's k-mesh and begun with 1 μB on each transition-metal atom, the thinner slab kept no moment over 0.05 μB.", "vicinal_face's_surface_energy_J_per_m2": {"r²SCAN+rVV10": 2.22, "PBEsol": 2.016, "RPBE": 1.723, "LDA": 2.034}, "vicinal_face's_work_function_eV": {"r²SCAN+rVV10": 4.06, "PBEsol": 3.96, "RPBE": 3.87, "LDA": 4.08}, "step_dipole_debye_per_period": {"r²SCAN+rVV10": -0.435, "PBEsol": -0.388, "RPBE": -0.405, "LDA": -0.385}, "change_in_PBEsol's_dipole_on_the_thinner_slab": "-0.009 debye (2%)", "in_PBEsol": {"missing_neighbours_per_period_beyond_the_terraces'": 6.0, "fall_in_the_step's_energy_by_relaxation_meV_per_period": -115, "slab": {"face": "(201)", "atoms": {"Al": 14, "Ru": 11}, "thickness_in_the_terrace's_layers": 5.5, "cell_ang": [[2.978, 0.0, 0.0], [0.0, 6.658, 0.0], [0.0, 0.0, 29.3]], "upper_face's_atoms_that_lack_neighbours": ["Al at 1.49 0.74 23.20; 6 neighbours; moved by +0.00 +0.07 -0.10; bonds -2.1%", "Al at 1.49 4.73 21.79; 9 neighbours; moved by +0.00 +0.07 -0.18; bonds -2.3%", "Ru at 0.00 0.03 21.40; 12 neighbours; moved by +0.00 +0.03 +0.10; bonds -0.4%; d centre -2.48 eV", "Al at 1.49 1.99 20.59; 12 neighbours; moved by +0.00 -0.01 -0.05; bonds -0.8%", "Ru at 0.00 3.97 20.00; 13 neighbours; moved by +0.00 -0.03 +0.02; bonds -0.4%; d centre -2.30 eV"]}}}, {"ending": "the second, in which the atom with fewest neighbours is Al, with 8, and each period has 0.5 fewer Al atoms than the crystal and its terraces would have", "step_energy_meV_per_period": {"r²SCAN+rVV10": 1232, "PBEsol": 1179, "RPBE": 979, "LDA": 1225}, "step_energy_meV_per_ang": {"r²SCAN+rVV10": 413.3, "PBEsol": 396.1, "RPBE": 324.1, "LDA": 413.6}, "agreement": "The methods agree on its sign, and their range is 22% of their mean.", "step_energy_at_the_Ru-rich_limit_meV_per_period": {"r²SCAN+rVV10": 882, "PBEsol": 872, "RPBE": 664, "LDA": 911}, "step_energy_at_the_Al-rich_limit_meV_per_period": {"r²SCAN+rVV10": 1582, "PBEsol": 1487, "RPBE": 1294, "LDA": 1539}, "changes_in_PBEsol's_energy_per_period_in_numerical_checks": {"a slab about 13 Å thick in place of 18": "-22 meV (2%)", "a k-mesh about 1.25 times as coarse each way": "-3 meV (0%)", "the two flat slabs of the nearest thicknesses in place of the line through all": "-2 meV (0%)"}, "trial_with_spin": "In r²SCAN+rVV10, on the relaxation's k-mesh and begun with 1 μB on each transition-metal atom, the thinner slab kept no moment over 0.05 μB.", "vicinal_face's_surface_energy_J_per_m2": {"r²SCAN+rVV10": 2.361, "PBEsol": 2.183, "RPBE": 1.791, "LDA": 2.249}, "vicinal_face's_work_function_eV": {"PBEsol": 4.35, "RPBE": 4.16, "LDA": 4.52}, "step_dipole_debye_per_period": {"PBEsol": -0.592, "RPBE": -0.565, "LDA": -0.612}, "left_out": "That work function and the dipole aren't given in r²SCAN+rVV10, where the runs met their tolerance on the energy before the densities had settled enough for those.", "change_in_PBEsol's_dipole_on_the_thinner_slab": "+0.001 debye (0%)", "in_PBEsol": {"missing_neighbours_per_period_beyond_the_terraces'": 2.0, "fall_in_the_step's_energy_by_relaxation_meV_per_period": -229, "slab": {"face": "(201)", "atoms": {"Al": 13, "Ru": 12}, "thickness_in_the_terrace's_layers": 6.0, "cell_ang": [[2.978, 0.0, 0.0], [0.0, 6.658, 0.0], [0.0, 0.0, 28.0]], "upper_face's_atoms_that_lack_neighbours": ["Al at 1.49 6.17 21.83; 8 neighbours; moved by +0.00 +0.18 -0.16; bonds -2.4%", "Ru at 0.00 1.40 21.28; 10 neighbours; moved by +0.00 +0.07 -0.04; bonds -1.3%; d centre -1.94 eV", "Al at 1.49 3.34 20.64; 11 neighbours; moved by +0.00 +0.01 -0.02; bonds -0.4%", "Ru at 0.00 5.30 20.04; 13 neighbours; moved by +0.00 -0.02 +0.05; bonds -0.1%; d centre -2.27 eV"]}}}], "terrace's_surface_energy_J_per_m2": {"r²SCAN+rVV10": 1.529, "PBEsol": 1.375, "RPBE": 1.143, "LDA": 1.396}, "terrace's_work_function_eV": {"r²SCAN+rVV10": 3.24, "PBEsol": 3.23, "RPBE": 3.12, "LDA": 3.34}, "crystal's_formation_energy_eV_per_formula_unit": {"r²SCAN+rVV10": -1.4, "PBEsol": -1.23, "RPBE": -1.26, "LDA": -1.26}, "bulk_lattices_ang": {"r²SCAN+rVV10": {"a": 2.981}, "PBEsol": {"a": 2.978}, "RPBE": {"a": 3.02}, "LDA": {"a": 2.961}}, "run_times": ["r²SCAN+rVV10 fit of a bulk lattice, in VASP, 3 runs (1 to 2 atoms): 104 to 517 s each on 16 vCPUs (AMD EPYC).", "PBEsol fit of a bulk lattice, in VASP, 3 runs (1 to 2 atoms): 15 to 189 s each on 16 vCPUs (AMD EPYC).", "RPBE fit of a bulk lattice, in VASP, 3 runs (1 to 2 atoms): 18 to 158 s each on 16 vCPUs (AMD EPYC, Intel Xeon).", "LDA fit of a bulk lattice, in VASP, 3 runs (1 to 2 atoms): 18 to 156 s each on 16 vCPUs (AMD EPYC).", "PBEsol relaxation of a slab, in VASP, 11 runs (7 to 25 atoms): 110 to 698 s each on 16 vCPUs (AMD EPYC, Intel Xeon).", "r²SCAN+rVV10 single point of a slab, in VASP, 16 runs (7 to 25 atoms): 199 to 2,572 s each on 16 vCPUs (AMD EPYC, Intel Xeon).", "PBEsol single point of a slab, in VASP, 13 runs (7 to 25 atoms): 81 to 1,022 s each on 16 vCPUs (AMD EPYC).", "RPBE single point of a slab, in VASP, 9 runs (7 to 25 atoms): 91 to 692 s each on 16 vCPUs (AMD EPYC).", "LDA single point of a slab, in VASP, 9 runs (7 to 25 atoms): 93 to 705 s each on 16 vCPUs (AMD EPYC, Intel Xeon)."]}